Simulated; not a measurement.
{"formula": "CaCu3Ga4", "space_group": "P4/mmm", "property": "Bader charges", "method": {"name": "r²SCAN, with Bader's analysis of the density", "program": "our DFT code", "known_error": "In our tests on over 100 crystals, our DFT code's and VASP's mean charges of an element differed by 0.01 e in the median, and by about 0.3 e at most, in perchlorates, where our DFT code's match a calculation with all the electrons."}, "notes": ["Sites are numbered by element in the order of the structure's list, and are given only where an element's atoms differ by 0.05 e or more.", "A Bader charge is not an oxidation state: in a salt it's usually smaller, and in an alloy it also counts how the atoms share the space.", "Our own script averages the atoms' charges, and gives any maximum of the density on a bond between two like atoms of a non-metal or metalloid to those atoms.", "Electrons between the atoms, as in an electride, count as an atom's unless the density has a maximum there."], "values": {"mean_charges_e": {"Ca": 1.41, "Cu": -0.58, "Ga": 0.09}, "charges_of_unlike_sites_e": {"Cu1": -0.5, "Cu2": -0.63}, "mean_basin_volumes_Å3": {"Ca": 13.9, "Cu": 17.2, "Ga": 17.2}}, "structure": {"cell": {"a": 4.078, "c": 8.095}, "sites": [["Ca", "1a", 0, 0, 0], ["Cu", "1b", 0, 0, 0.5], ["Cu", "2h", 0.5, 0.5, 0.1494], ["Ga", "4i", 0, 0.5, 0.3239]], "relaxed_in": "r²SCAN", "starting_structure": "a calculated one from the Alexandria database"}, "ground_state": {"method": "r²SCAN", "program": "our DFT code", "energy_above_hull_meV_per_atom": 75, "magnetic_order": "none"}, "run_times": {"this_property": ["Our DFT code, r²SCAN single point with Bader charges (8 atoms, 648 k-points): 25 s on 4 vCPUs (AMD EPYC)."]}}